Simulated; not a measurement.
{"formula": "VFe3Ni4", "space_group": "I4/mmm", "property": "plasma frequency and Fermi velocity", "method": {"name": "r²SCAN", "program": "The DFT code and BoltzTraP2 26.3.1", "known_error": "In our tests on 28 metals, its plasma frequencies missed the measured ones by 13% in the median and were mostly too high, most of all in the magnets Fe and FeSn, at 1.7 and 2.6 times the measured."}, "notes": ["BoltzTraP2 interpolated the bands from 3738 irreducible k-points. The sums over the Fermi surface are at 300 K, without spin–orbit coupling. The plasma frequency is Drude's, unscreened. All electrons are taken to have one mean free path λ, which isn't calculated. Correlations that make electrons heavier are left out.", "These are the figures of the magnetic order that is given, and can change much with that order.", "The remaining notes are on the crystal's structure and ground state.", "r²SCAN puts the magnetic metals Cr, Fe and Co too low in energy beside many of their compounds, so one that has been made can seem unstable, most of all where that element is among its competing phases.", "r²SCAN can give a metal moments that are too large, or that the real one lacks, and can choose the wrong order."], "structure": {"cell": {"a": 3.533, "c": 14.459}, "sites": [["V", "2a", 0, 0, 0], ["Fe", "2b", 0, 0, 0.5], ["Fe", "4e", 0, 0, 0.2518], ["Ni", "8g", 0, 0.5, 0.1248]], "relaxed_in": "r²SCAN", "starting_structure": "a calculated one from the Alexandria database"}, "values": {"plasma_frequency_eV": 4.65, "rms_fermi_velocity_1e5_m_per_s": 4.27, "resistivity_times_mean_free_path_1e-16_ohm_m2": 10.5, "lowest_plasma_frequency_eV": 3.57, "highest_plasma_frequency_eV": 5.1, "resistivity_times_mean_free_path_along_best_axis_1e-16_ohm_m2": 8.81, "resistivity_times_mean_free_path_along_worst_axis_1e-16_ohm_m2": 16.7, "spin_polarisation_of_current_percent": -7}, "ground_state": {"method": "r²SCAN", "program": "dft", "energy_above_hull_meV_per_atom": 22, "magnetic_order": "ferrimagnetic"}, "notes_on_the_results": {"notes": ["The plasma frequency is 5.10 eV in the ab plane and 3.57 along c, with a root mean square of 4.65.", "The resistivity times λ is 8.81 × 10⁻¹⁶ Ω m² in the ab plane and 16.7 along c, with a harmonic mean of 10.5.", "The mean plasma frequency is 3.17 eV for the majority spin and 3.40 eV for the minority spin, which add in squares. In these sums the two spins have 0.18 and 0.34 states per eV and atom, with root-mean-square velocities of 4.97 and 3.85 × 10⁵ m/s. With one relaxation time, the current's spin polarisation is 7%, in favour of the minority spin."]}, "run_times": {"this_property": ["r²SCAN single point with band energies, 19 runs (8 atoms, 1,125 k-points, spin-polarised): from 11 s (bands at 87 k-points) to 27 s (bands at 320 k-points) on 16 vCPUs (AMD EPYC), summing to 5.8 min.", "BoltzTraP2, band interpolation and Boltzmann transport, 4 runs (8 atoms): from 12 s (12 bands, 87 irreducible k-points) to 25 s (14 bands, 1,380 irreducible k-points) on 4 vCPUs (AMD EPYC), summing to 64 s.", "BoltzTraP2, band interpolation and Boltzmann transport (8 atoms, 14 bands, 3,738 irreducible k-points): 82 s on 32 vCPUs (AMD EPYC).", "Together these used 2.3 vCPU-hours."]}}